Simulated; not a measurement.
{"material": "amorphous Dy₀.₇Ga₀.₃O₀.₉₁N₀.₃₉ on GaN", "family": "amorphous insulators on GaN and silicon carbide", "design": {"channel": "GaN", "host": "Dy", "guest": "Ga", "share": 0.3, "nitrogen": 0.3}, "what": "one periodic stack of amorphous Dy₀.₇Ga₀.₃O₀.₉₁N₀.₃₉ and GaN(0001), with two interfaces", "formula": "Dy35Ga135H18N142O51", "method": "Quenched from the melt with the learned potential PET-MAD, and partly relaxed in r²SCAN (our DFT code) with the channel's inner planes held. The barriers use this stack's line-up, HSE06 edges for the channel, and dielectric-dependent PBE0 edges for the vibrating glass. The channel is two mirrored halves, whose backs are capped with hydrogen and face each other across a gap.", "check_against_measurements": {"summary": "Barriers for holes were compared with 18 photoemission values from three groups, mostly of simple oxides on GaN. A change of insulator within one group's values was 0.63 eV off, against 1.03 eV for predicting no change, but among the metal oxides alone it was hardly better than predicting no change. Barriers for electrons failed the same check (1.6 eV off, no better than no change), and oxynitrides, the interface's own dipole and the other properties are unchecked.", "properties": {"barrier for holes": {"bar": "missed, with an error in a change of 0.63 eV, where 0.5 was allowed and predicting no change gives 1.03", "least_change_taken_as_resolved": "0.65 eV"}}, "failed": {"barrier for electrons": "an error in a change of 1.63 eV, against a bar of 0.50 and 1.60 for predicting no change"}}, "known_limit": "Against 12 measured cases on GaN and SiC, ten of this method's conduction edges were within about 0.8 eV, as often high as low. MgO's was about 3 eV too low, and that of an oxide of Al and Ti 1.5 eV too high. So a change in the barrier for electrons between insulators was no better than predicting none. Where our DFT code holds a lanthanide's 4f shell in the core, it uses pslibrary's PAW files with an added f projector. That projector was set by agreement with VASP, so a repeat in VASP isn't wholly independent.", "caveats": ["The learned potential treated Dy as Y. DFT has Dy with its 4f shell in the core, so the edges leave out any 4f levels.", "By our own rule, a cell is partly crystallised if its cations' strongest Bragg peak is over half a perfect crystal's. Glassy ones have 0.15 to 0.4 of it, and some lie between.", "The hybrid's gaps of these glasses can miss those of real films by about 2 eV either way. Silica's is 9.9 eV against a measured 8.9 (Afanas'ev and Stesmans, 2000), and MgO's barriers on GaN are 2.3 eV for holes and 0.1 for electrons, against a measured 1.2 and 2.8 (Supardan and colleagues, 2019)."], "quench_ps": 13.8, "partly_crystallised": false, "strongest_bragg_peak_of_the_cations": 0.237, "barriers_ev": {"electrons": 0.475, "holes": 0.239}, "r2scan_gap_at_one_k_point_ev": 1.642, "largest_force_left_ev_angstrom": 0.102, "structure_from_learned_potential": {"lattice_angstrom": [[9.567, 5.524, 0.0], [-9.567, 5.524, 0.0], [0.0, 0.0, 47.711]], "sites_fractional": [["Ga", 0.0002, 0.5005, 0.5863], ["Ga", 0.1735, 0.8335, 0.5896], ["Ga", 0.002, 0.9953, 0.5883], ["Ga", 0.1697, 0.3388, 0.5911], ["Ga", 0.3347, 0.6664, 0.5794], ["Ga", 0.3358, 0.1689, 0.5895], ["Ga", 0.5054, 0.5041, 0.5892], ["Ga", 0.6704, 0.8362, 0.586], ["Ga", 0.5048, 0.0046, 0.5907], ["Ga", 0.6664, 0.3288, 0.587], ["Ga", 0.8375, 0.6656, 0.5896], ["Ga", 0.8413, 0.1708, 0.5881], ["N", 0.1677, 0.666, 0.5732], ["N", 0.3382, 0.0034, 0.5756], ["N", 0.1684, 0.1701, 0.5764], ["N", 0.3363, 0.4991, 0.5747], ["N", 0.5012, 0.8362, 0.5742], ["N", 0.5004, 0.3357, 0.5753], ["N", 0.6708, 0.6681, 0.5747], ["N", 0.8391, 0.0029, 0.5745], ["N", 0.6708, 0.1629, 0.5745], ["N", 0.8323, 0.4985, 0.574], ["N", 0.0054, 0.8307, 0.5748], ["N", 0.0057, 0.3353, 0.5744], ["Ga", 0.1646, 0.6669, 0.5323], ["Ga", 0.334, 0.0006, 0.5345], ["Ga", 0.167, 0.1671, 0.5347], ["Ga", 0.3333, 0.497, 0.533], ["Ga", 0.502, 0.8363, 0.5327], ["Ga", 0.4997, 0.3333, 0.5341], ["Ga", 0.6676, 0.6662, 0.5339], ["Ga", 0.8352, 0.0014, 0.5336], ["Ga", 0.6672, 0.1658, 0.5338], ["Ga", 0.8326, 0.5001, 0.5336], ["Ga", 0.0004, 0.8327, 0.5341], ["Ga", 0.0009, 0.3331, 0.5337], ["N", 0.0, 0.5, 0.5202], ["N", 0.1667, 0.8333, 0.5202], ["N", 0.0, 0.0, 0.5202], ["N", 0.1667, 0.3333, 0.5202], ["N", 0.3333, 0.6667, 0.5202], ["N", 0.3333, 0.1667, 0.5202], ["N", 0.5, 0.5, 0.5202], ["N", 0.6667, 0.8333, 0.5202], ["N", 0.5, 0.0, 0.5202], ["N", 0.6667, 0.3333, 0.5202], ["N", 0.8333, 0.6667, 0.5202], ["N", 0.8333, 0.1667, 0.5202], ["Ga", 0.0, 0.5, 0.4792], ["Ga", 0.1667, 0.8333, 0.4792], ["Ga", 0.0, 0.0, 0.4792], ["Ga", 0.1667, 0.3333, 0.4792], ["Ga", 0.3333, 0.6667, 0.4792], ["Ga", 0.3333, 0.1667, 0.4792], ["Ga", 0.5, 0.5, 0.4792], ["Ga", 0.6667, 0.8333, 0.4792], ["Ga", 0.5, 0.0, 0.4792], ["Ga", 0.6667, 0.3333, 0.4792], ["Ga", 0.8333, 0.6667, 0.4792], ["Ga", 0.8333, 0.1667, 0.4792], ["N", 0.1667, 0.6667, 0.4658], ["N", 0.3333, 1.0, 0.4658], ["N", 0.1667, 0.1667, 0.4658], ["N", 0.3333, 0.5, 0.4658], ["N", 0.5, 0.8333, 0.4658], ["N", 0.5, 0.3333, 0.4658], ["N", 0.6667, 0.6667, 0.4658], ["N", 0.8333, 1.0, 0.4658], ["N", 0.6667, 0.1667, 0.4658], ["N", 0.8333, 0.5, 0.4658], ["N", 0.0, 0.8333, 0.4658], ["N", 1.0, 0.3333, 0.4658], ["Ga", 0.1667, 0.6667, 0.4248], ["Ga", 0.3333, 1.0, 0.4248], ["Ga", 0.1667, 0.1667, 0.4248], ["Ga", 0.3333, 0.5, 0.4248], ["Ga", 0.5, 0.8333, 0.4248], ["Ga", 0.5, 0.3333, 0.4248], ["Ga", 0.6667, 0.6667, 0.4248], ["Ga", 0.8333, 1.0, 0.4248], ["Ga", 0.6667, 0.1667, 0.4248], ["Ga", 0.8333, 0.5, 0.4248], ["Ga", 0.0, 0.8333, 0.4248], ["Ga", 1.0, 0.3333, 0.4248], ["N", 0.0, 0.5, 0.4114], ["N", 0.1667, 0.8333, 0.4114], ["N", 0.0, 0.0, 0.4114], ["N", 0.1667, 0.3333, 0.4114], ["N", 0.3333, 0.6667, 0.4114], ["N", 0.3333, 0.1667, 0.4114], ["N", 0.5, 0.5, 0.4114], ["N", 0.6667, 0.8333, 0.4114], ["N", 0.5, 0.0, 0.4114], ["N", 0.6667, 0.3333, 0.4114], ["N", 0.8333, 0.6667, 0.4114], ["N", 0.8333, 0.1667, 0.4114], ["Ga", 0.0, 0.5, 0.3703], ["Ga", 0.1667, 0.8333, 0.3703], ["Ga", 0.0, 0.0, 0.3703], ["Ga", 0.1667, 0.3333, 0.3703], ["Ga", 0.3333, 0.6667, 0.3703], ["Ga", 0.3333, 0.1667, 0.3703], ["Ga", 0.5, 0.5, 0.3703], ["Ga", 0.6667, 0.8333, 0.3703], ["Ga", 0.5, 0.0, 0.3703], ["Ga", 0.6667, 0.3333, 0.3703], ["Ga", 0.8333, 0.6667, 0.3703], ["Ga", 0.8333, 0.1667, 0.3703], ["N", 0.1667, 0.6667, 0.3569], ["N", 0.3333, 1.0, 0.3569], ["N", 0.1667, 0.1667, 0.3569], ["N", 0.3333, 0.5, 0.3569], ["N", 0.5, 0.8333, 0.3569], ["N", 0.5, 0.3333, 0.3569], ["N", 0.6667, 0.6667, 0.3569], ["N", 0.8333, 1.0, 0.3569], ["N", 0.6667, 0.1667, 0.3569], ["N", 0.8333, 0.5, 0.3569], ["N", 0.0, 0.8333, 0.3569], ["N", 1.0, 0.3333, 0.3569], ["H", 0.3333, 1.0, 0.3355], ["H", 0.1667, 0.1667, 0.3355], ["H", 0.3333, 0.5, 0.3355], ["H", 0.5, 0.8333, 0.3355], ["H", 0.6667, 0.6667, 0.3355], ["H", 0.6667, 0.1667, 0.3355], ["H", 0.8333, 0.5, 0.3355], ["H", 0.0, 0.8333, 0.3355], ["H", 1.0, 0.3333, 0.3355], ["Ga", 0.9926, 0.5008, 0.9989], ["Ga", 0.1722, 0.8484, 0.9988], ["Ga", 0.996, 0.0004, 0.0062], ["Ga", 0.1745, 0.3352, 0.001], ["Ga", 0.3344, 0.6698, 0.0068], ["Ga", 0.3494, 0.1887, 0.9994], ["Ga", 0.5042, 0.5267, 0.0001], ["Ga", 0.6515, 0.8164, 0.9984], ["Ga", 0.505, 0.0054, 0.9956], ["Ga", 0.6421, 0.327, 0.9983], ["Ga", 0.8309, 0.6634, 0.997], ["Ga", 0.8289, 0.1747, 0.9947], ["N", 0.1645, 0.6731, 0.0117], ["N", 0.3412, 0.0131, 0.0118], ["N", 0.1679, 0.1631, 0.0142], ["N", 0.3324, 0.5052, 0.0163], ["N", 0.5, 0.8403, 0.0141], ["N", 0.4966, 0.3538, 0.0156], ["N", 0.679, 0.6734, 0.0155], ["N", 0.8243, 0.9986, 0.0098], ["N", 0.6637, 0.1701, 0.0123], ["N", 0.8238, 0.4947, 0.0118], ["N", 0.998, 0.8319, 0.0125], ["N", 0.0016, 0.336, 0.0118], ["Ga", 0.1648, 0.6669, 0.0545], ["Ga", 0.3359, 0.0025, 0.0533], ["Ga", 0.1689, 0.1674, 0.0553], ["Ga", 0.3341, 0.4994, 0.0562], ["Ga", 0.5018, 0.8364, 0.0549], ["Ga", 0.5003, 0.3359, 0.0552], ["Ga", 0.6685, 0.6668, 0.055], ["Ga", 0.8297, 0.0001, 0.0537], ["Ga", 0.6662, 0.1672, 0.0531], ["Ga", 0.8306, 0.4987, 0.0533], ["Ga", 0.9988, 0.8308, 0.0544], ["Ga", 0.9994, 0.3332, 0.0532], ["N", 0.0, 0.5, 0.0679], ["N", 0.1667, 0.8333, 0.0679], ["N", 0.0, 0.0, 0.0679], ["N", 0.1667, 0.3333, 0.0679], ["N", 0.3333, 0.6667, 0.0679], ["N", 0.3333, 0.1667, 0.0679], ["N", 0.5, 0.5, 0.0679], ["N", 0.6667, 0.8333, 0.0679], ["N", 0.5, 0.0, 0.0679], ["N", 0.6667, 0.3333, 0.0679], ["N", 0.8333, 0.6667, 0.0679], ["N", 0.8333, 0.1667, 0.0679], ["Ga", 0.0, 0.5, 0.1089], ["Ga", 0.1667, 0.8333, 0.1089], ["Ga", 0.0, 0.0, 0.1089], ["Ga", 0.1667, 0.3333, 0.1089], ["Ga", 0.3333, 0.6667, 0.1089], ["Ga", 0.3333, 0.1667, 0.1089], ["Ga", 0.5, 0.5, 0.1089], ["Ga", 0.6667, 0.8333, 0.1089], ["Ga", 0.5, 0.0, 0.1089], ["Ga", 0.6667, 0.3333, 0.1089], ["Ga", 0.8333, 0.6667, 0.1089], ["Ga", 0.8333, 0.1667, 0.1089], ["N", 0.1667, 0.6667, 0.1223], ["N", 0.3333, 1.0, 0.1223], ["N", 0.1667, 0.1667, 0.1223], ["N", 0.3333, 0.5, 0.1223], ["N", 0.5, 0.8333, 0.1223], ["N", 0.5, 0.3333, 0.1223], ["N", 0.6667, 0.6667, 0.1223], ["N", 0.8333, 1.0, 0.1223], ["N", 0.6667, 0.1667, 0.1223], ["N", 0.8333, 0.5, 0.1223], ["N", 0.0, 0.8333, 0.1223], ["N", 1.0, 0.3333, 0.1223], ["Ga", 0.1667, 0.6667, 0.1633], ["Ga", 0.3333, 1.0, 0.1633], ["Ga", 0.1667, 0.1667, 0.1633], ["Ga", 0.3333, 0.5, 0.1633], ["Ga", 0.5, 0.8333, 0.1633], ["Ga", 0.5, 0.3333, 0.1633], ["Ga", 0.6667, 0.6667, 0.1633], ["Ga", 0.8333, 1.0, 0.1633], ["Ga", 0.6667, 0.1667, 0.1633], ["Ga", 0.8333, 0.5, 0.1633], ["Ga", 0.0, 0.8333, 0.1633], ["Ga", 1.0, 0.3333, 0.1633], ["N", 0.0, 0.5, 0.1767], ["N", 0.1667, 0.8333, 0.1767], ["N", 0.0, 0.0, 0.1767], ["N", 0.1667, 0.3333, 0.1767], ["N", 0.3333, 0.6667, 0.1767], ["N", 0.3333, 0.1667, 0.1767], ["N", 0.5, 0.5, 0.1767], ["N", 0.6667, 0.8333, 0.1767], ["N", 0.5, 0.0, 0.1767], ["N", 0.6667, 0.3333, 0.1767], ["N", 0.8333, 0.6667, 0.1767], ["N", 0.8333, 0.1667, 0.1767], ["Ga", 0.0, 0.5, 0.2177], ["Ga", 0.1667, 0.8333, 0.2177], ["Ga", 0.0, 0.0, 0.2177], ["Ga", 0.1667, 0.3333, 0.2177], ["Ga", 0.3333, 0.6667, 0.2177], ["Ga", 0.3333, 0.1667, 0.2177], ["Ga", 0.5, 0.5, 0.2177], ["Ga", 0.6667, 0.8333, 0.2177], ["Ga", 0.5, 0.0, 0.2177], ["Ga", 0.6667, 0.3333, 0.2177], ["Ga", 0.8333, 0.6667, 0.2177], ["Ga", 0.8333, 0.1667, 0.2177], ["N", 0.1667, 0.6667, 0.2312], ["N", 0.3333, 1.0, 0.2312], ["N", 0.1667, 0.1667, 0.2312], ["N", 0.3333, 0.5, 0.2312], ["N", 0.5, 0.8333, 0.2312], ["N", 0.5, 0.3333, 0.2312], ["N", 0.6667, 0.6667, 0.2312], ["N", 0.8333, 1.0, 0.2312], ["N", 0.6667, 0.1667, 0.2312], ["N", 0.8333, 0.5, 0.2312], ["N", 0.0, 0.8333, 0.2312], ["N", 1.0, 0.3333, 0.2312], ["H", 0.3333, 1.0, 0.2525], ["H", 0.1667, 0.1667, 0.2525], ["H", 0.3333, 0.5, 0.2525], ["H", 0.5, 0.8333, 0.2525], ["H", 0.6667, 0.6667, 0.2525], ["H", 0.6667, 0.1667, 0.2525], ["H", 0.8333, 0.5, 0.2525], ["H", 0.0, 0.8333, 0.2525], ["H", 1.0, 0.3333, 0.2525], ["O", 0.6704, 0.8505, 0.6241], ["Ga", 0.1451, 0.6251, 0.8326], ["O", 0.2992, 0.9066, 0.8159], ["Dy", 0.3627, 0.5079, 0.6602], ["N", 0.4668, 0.1905, 0.8506], ["N", 0.8604, 0.9054, 0.787], ["Ga", 0.0071, 0.5635, 0.7022], ["Dy", 0.7499, 0.4005, 0.9357], ["N", 0.9563, 0.3889, 0.6807], ["Dy", 0.6671, 0.4737, 0.7132], ["Ga", 0.679, 0.8691, 0.7736], ["N", 0.5377, 0.6711, 0.9688], ["Dy", 0.7115, 0.9114, 0.8747], ["Dy", 0.0111, 0.1347, 0.7653], ["N", 0.3248, 0.2099, 0.907], ["Ga", 0.3111, 0.2244, 0.7136], ["O", 0.9837, 0.5124, 0.9599], ["Dy", 0.9186, 0.329, 0.8776], ["Ga", 0.5769, 0.602, 0.8225], ["Dy", 0.5129, 0.1267, 0.7327], ["N", 0.507, 0.9933, 0.6309], ["O", 0.7318, 0.3024, 0.7302], ["O", 0.5915, 0.0034, 0.8506], ["Dy", 0.4883, 0.3747, 0.8753], ["O", 0.2954, 0.3698, 0.8593], ["Dy", 0.189, 0.6677, 0.7605], ["O", 0.4575, 0.586, 0.91], ["N", 0.3553, 0.089, 0.7001], ["O", 0.3858, 0.7201, 0.6653], ["Ga", 0.6094, 0.1706, 0.8668], ["O", 0.6479, 0.2964, 0.6246], ["Dy", 0.2712, 0.537, 0.8841], ["O", 0.1779, 0.8795, 0.9609], ["Dy", 0.145, 0.919, 0.7203], ["O", 0.8883, 0.1161, 0.8586], ["O", 0.1716, 0.7403, 0.7033], ["O", 0.1527, 0.1163, 0.7356], ["O", 0.3656, 0.8942, 0.7464], ["O", 0.3187, 0.6032, 0.7315], ["O", 0.635, 0.095, 0.69], ["O", 0.2467, 0.6209, 0.8013], ["O", 0.6134, 0.364, 0.6761], ["O", 0.4641, 0.3494, 0.7345], ["O", 0.2237, 0.6109, 0.9267], ["O", 0.6226, 0.9803, 0.7924], ["Ga", 0.8581, 0.3808, 0.7627], ["Dy", 0.7904, 0.1339, 0.8184], ["Dy", 0.458, 0.818, 0.8207], ["N", 0.1041, 0.8396, 0.7696], ["Ga", 0.6768, 0.0798, 0.9348], ["N", 0.2275, 0.3373, 0.9644], ["Dy", 0.2163, 0.3799, 0.8143], ["O", 0.6131, 0.849, 0.7356], ["Dy", 0.0251, 0.8105, 0.6517], ["O", 0.891, 0.8501, 0.7261], ["N", 0.1766, 0.3616, 0.6318], ["O", 0.6332, 0.4812, 0.9128], ["O", 0.9889, 0.6436, 0.8308], ["O", 0.0086, 0.9773, 0.6268], ["O", 0.2876, 0.7326, 0.8577], ["O", 0.1957, 0.3646, 0.7638], ["Dy", 0.4379, 0.5139, 0.7599], ["Dy", 0.4417, 0.7579, 0.9382], ["O", 0.564, 0.7289, 0.847], ["O", 0.664, 0.6274, 0.7435], ["Dy", 0.8881, 0.684, 0.8701], ["O", 0.8667, 0.1844, 0.6281], ["N", 0.4363, 0.4354, 0.8042], ["O", 0.4291, 0.1375, 0.7743], ["O", 0.2539, 0.3242, 0.6895], ["Dy", 0.1377, 0.1796, 0.8817], ["Ga", 0.0119, 0.3581, 0.6436], ["Dy", 0.8044, 0.4602, 0.6494], ["O", 0.763, 0.8915, 0.6816], ["Dy", 0.6905, 0.691, 0.9291], ["N", 0.6952, 0.5435, 0.8416], ["N", 0.5021, 0.9762, 0.9561], ["O", 0.8173, 0.8029, 0.8926], ["Ga", 0.6926, 0.7637, 0.7148], ["N", 0.7686, 0.4611, 0.7833], ["O", 0.6476, 0.9014, 0.9178], ["Dy", 0.4859, 0.1642, 0.6566], ["N", 0.833, 0.2072, 0.9558], ["O", 0.0956, 0.4492, 0.8459], ["Ga", 0.8157, 0.2307, 0.7043], ["O", 0.2666, 0.8849, 0.9064], ["N", 0.528, 0.2796, 0.963], ["Dy", 0.0903, 0.7008, 0.9312], ["N", 0.6973, 0.2117, 0.9026], ["Dy", 0.4127, 0.7957, 0.7098], ["Dy", 0.4072, 0.3828, 0.9387], ["Ga", 0.8118, 0.4882, 0.8214], ["O", 0.0615, 0.9872, 0.6825], ["O", 0.1115, 0.1537, 0.8085], ["O", 0.8823, 0.6177, 0.6883], ["Ga", 0.2974, 0.955, 0.7792], ["O", 0.3301, 0.1733, 0.6291], ["O", 0.9295, 0.5516, 0.8991], ["Dy", 0.0551, 0.9422, 0.813], ["N", 0.9278, 0.1604, 0.7198], ["O", 0.8233, 0.6503, 0.9578], ["Ga", 0.9298, 0.0085, 0.7035], ["O", 0.8997, 0.2544, 0.7813], ["N", 0.8362, 0.6569, 0.6291], ["N", 0.1844, 0.8004, 0.6282], ["Dy", 0.8637, 0.7218, 0.7659], ["O", 0.5028, 0.5335, 0.6278], ["O", 0.7736, 0.3085, 0.8387], ["N", 0.0907, 0.3316, 0.9006], ["O", 0.5762, 0.6126, 0.69], ["O", 0.9844, 0.4858, 0.6244], ["N", 0.0121, 0.4972, 0.739], ["Dy", 0.7007, 0.0168, 0.6515], ["Dy", 0.0673, 0.3707, 0.9443], ["Dy", 0.1274, 0.382, 0.721], ["O", 0.5457, 0.7025, 0.7903], ["Dy", 0.3586, 0.0523, 0.9371], ["O", 0.0819, 0.9218, 0.8575], ["Dy", 0.2956, 0.9533, 0.863], ["Dy", 0.6884, 0.7037, 0.649], ["Ga", 0.3492, 0.8273, 0.6404], ["Dy", 0.5243, 0.295, 0.8065], ["Dy", 0.1549, 0.1592, 0.6499]]}, "structure_after_r2scan": {"lattice_angstrom": [[9.567, 5.524, 0.0], [-9.567, 5.524, 0.0], [0.0, 0.0, 47.711]], "sites_fractional": [["Ga", 0.9993, 0.4966, 0.5869], ["Ga", 0.1724, 0.831, 0.59], ["Ga", 0.0012, 0.993, 0.5887], ["Ga", 0.1677, 0.3343, 0.5916], ["Ga", 0.3335, 0.6642, 0.5801], ["Ga", 0.335, 0.1659, 0.5896], ["Ga", 0.5025, 0.5006, 0.5894], ["Ga", 0.6691, 0.8326, 0.5864], ["Ga", 0.5036, 0.001, 0.5909], ["Ga", 0.665, 0.3262, 0.5872], ["Ga", 0.8355, 0.6617, 0.5897], ["Ga", 0.839, 0.167, 0.5886], ["N", 0.1659, 0.6632, 0.5735], ["N", 0.3373, 0.0007, 0.5757], ["N", 0.1678, 0.1671, 0.5764], ["N", 0.3341, 0.4963, 0.575], ["N", 0.5008, 0.8333, 0.5743], ["N", 0.4993, 0.3334, 0.5753], ["N", 0.6686, 0.6645, 0.5748], ["N", 0.8378, 0.9998, 0.5748], ["N", 0.6696, 0.1605, 0.5746], ["N", 0.832, 0.4952, 0.5742], ["N", 0.004, 0.8283, 0.5751], ["N", 0.0042, 0.3316, 0.5747], ["Ga", 0.1644, 0.6667, 0.5327], ["Ga", 0.334, 0.0004, 0.5346], ["Ga", 0.1669, 0.1669, 0.5349], ["Ga", 0.333, 0.4966, 0.5333], ["Ga", 0.502, 0.836, 0.5329], ["Ga", 0.4996, 0.3331, 0.5342], ["Ga", 0.6674, 0.6658, 0.534], ["Ga", 0.835, 0.001, 0.5339], ["Ga", 0.6671, 0.1655, 0.534], ["Ga", 0.8327, 0.4998, 0.5338], ["Ga", 0.0003, 0.8324, 0.5343], ["Ga", 0.0007, 0.3327, 0.534], ["N", 0.0, 0.5, 0.5202], ["N", 0.1667, 0.8333, 0.5202], ["N", 0.0, 0.0, 0.5202], ["N", 0.1667, 0.3333, 0.5202], ["N", 0.3333, 0.6667, 0.5202], ["N", 0.3333, 0.1667, 0.5202], ["N", 0.5, 0.5, 0.5202], ["N", 0.6667, 0.8333, 0.5202], ["N", 0.5, 0.0, 0.5202], ["N", 0.6667, 0.3333, 0.5202], ["N", 0.8333, 0.6667, 0.5202], ["N", 0.8333, 0.1667, 0.5202], ["Ga", 0.0, 0.5, 0.4792], ["Ga", 0.1667, 0.8333, 0.4792], ["Ga", 0.0, 0.0, 0.4792], ["Ga", 0.1667, 0.3333, 0.4792], ["Ga", 0.3333, 0.6667, 0.4792], ["Ga", 0.3333, 0.1667, 0.4792], ["Ga", 0.5, 0.5, 0.4792], ["Ga", 0.6667, 0.8333, 0.4792], ["Ga", 0.5, 0.0, 0.4792], ["Ga", 0.6667, 0.3333, 0.4792], ["Ga", 0.8333, 0.6667, 0.4792], ["Ga", 0.8333, 0.1667, 0.4792], ["N", 0.1667, 0.6667, 0.4658], ["N", 0.3333, 1.0, 0.4658], ["N", 0.1667, 0.1667, 0.4658], ["N", 0.3333, 0.5, 0.4658], ["N", 0.5, 0.8333, 0.4658], ["N", 0.5, 0.3333, 0.4658], ["N", 0.6667, 0.6667, 0.4658], ["N", 0.8333, 1.0, 0.4658], ["N", 0.6667, 0.1667, 0.4658], ["N", 0.8333, 0.5, 0.4658], ["N", 0.0, 0.8333, 0.4658], ["N", 1.0, 0.3333, 0.4658], ["Ga", 0.1667, 0.6667, 0.4248], ["Ga", 0.3333, 1.0, 0.4248], ["Ga", 0.1667, 0.1667, 0.4248], ["Ga", 0.3333, 0.5, 0.4248], ["Ga", 0.5, 0.8333, 0.4248], ["Ga", 0.5, 0.3333, 0.4248], ["Ga", 0.6667, 0.6667, 0.4248], ["Ga", 0.8333, 1.0, 0.4248], ["Ga", 0.6667, 0.1667, 0.4248], ["Ga", 0.8333, 0.5, 0.4248], ["Ga", 0.0, 0.8333, 0.4248], ["Ga", 1.0, 0.3333, 0.4248], ["N", 0.0, 0.5, 0.4114], ["N", 0.1667, 0.8333, 0.4114], ["N", 0.0, 0.0, 0.4114], ["N", 0.1667, 0.3333, 0.4114], ["N", 0.3333, 0.6667, 0.4114], ["N", 0.3333, 0.1667, 0.4114], ["N", 0.5, 0.5, 0.4114], ["N", 0.6667, 0.8333, 0.4114], ["N", 0.5, 0.0, 0.4114], ["N", 0.6667, 0.3333, 0.4114], ["N", 0.8333, 0.6667, 0.4114], ["N", 0.8333, 0.1667, 0.4114], ["Ga", 0.0, 0.5, 0.3703], ["Ga", 0.1667, 0.8333, 0.3703], ["Ga", 0.0, 0.0, 0.3703], ["Ga", 0.1667, 0.3333, 0.3703], ["Ga", 0.3333, 0.6667, 0.3703], ["Ga", 0.3333, 0.1667, 0.3703], ["Ga", 0.5, 0.5, 0.3703], ["Ga", 0.6667, 0.8333, 0.3703], ["Ga", 0.5, 0.0, 0.3703], ["Ga", 0.6667, 0.3333, 0.3703], ["Ga", 0.8333, 0.6667, 0.3703], ["Ga", 0.8333, 0.1667, 0.3703], ["N", 0.1667, 0.6667, 0.3569], ["N", 0.3333, 1.0, 0.3569], ["N", 0.1667, 0.1667, 0.3569], ["N", 0.3333, 0.5, 0.3569], ["N", 0.5, 0.8333, 0.3569], ["N", 0.5, 0.3333, 0.3569], ["N", 0.6667, 0.6667, 0.3569], ["N", 0.8333, 1.0, 0.3569], ["N", 0.6667, 0.1667, 0.3569], ["N", 0.8333, 0.5, 0.3569], ["N", 0.0, 0.8333, 0.3569], ["N", 1.0, 0.3333, 0.3569], ["H", 0.3333, 1.0, 0.3355], ["H", 0.1667, 0.1667, 0.3355], ["H", 0.3333, 0.5, 0.3355], ["H", 0.5, 0.8333, 0.3355], ["H", 0.6667, 0.6667, 0.3355], ["H", 0.6667, 0.1667, 0.3355], ["H", 0.8333, 0.5, 0.3355], ["H", 0.0, 0.8333, 0.3355], ["H", 1.0, 0.3333, 0.3355], ["Ga", 0.993, 0.5009, 0.9988], ["Ga", 0.1709, 0.8449, 0.9987], ["Ga", 0.9976, 0.0005, 0.0058], ["Ga", 0.1728, 0.3331, 0.0006], ["Ga", 0.3414, 0.6689, 0.0037], ["Ga", 0.3525, 0.1872, 0.9984], ["Ga", 0.5016, 0.5243, 0.0007], ["Ga", 0.6494, 0.8171, 0.9989], ["Ga", 0.5027, 0.0021, 0.996], ["Ga", 0.6385, 0.3237, 0.9986], ["Ga", 0.8275, 0.6604, 0.9971], ["Ga", 0.8268, 0.1747, 0.9946], ["N", 0.168, 0.6715, 0.011], ["N", 0.3388, 0.0094, 0.0119], ["N", 0.1697, 0.1627, 0.0138], ["N", 0.3304, 0.5024, 0.0163], ["N", 0.5002, 0.8403, 0.0148], ["N", 0.4972, 0.3537, 0.016], ["N", 0.6767, 0.6726, 0.0153], ["N", 0.8253, 0.9989, 0.0096], ["N", 0.6618, 0.1689, 0.0123], ["N", 0.8225, 0.4929, 0.0117], ["N", 0.9965, 0.83, 0.0122], ["N", 0.9998, 0.3349, 0.0117], ["Ga", 0.1665, 0.6669, 0.0537], ["Ga", 0.3355, 0.0022, 0.0532], ["Ga", 0.1694, 0.1675, 0.0548], ["Ga", 0.3336, 0.4997, 0.0559], ["Ga", 0.5007, 0.8357, 0.055], ["Ga", 0.5001, 0.336, 0.0553], ["Ga", 0.6683, 0.6668, 0.0549], ["Ga", 0.8296, 0.0001, 0.0534], ["Ga", 0.6657, 0.1668, 0.0531], ["Ga", 0.8303, 0.4983, 0.0531], ["Ga", 0.9987, 0.8306, 0.0542], ["Ga", 0.9993, 0.3332, 0.053], ["N", 0.0, 0.5, 0.0679], ["N", 0.1667, 0.8333, 0.0679], ["N", 0.0, 0.0, 0.0679], ["N", 0.1667, 0.3333, 0.0679], ["N", 0.3333, 0.6667, 0.0679], ["N", 0.3333, 0.1667, 0.0679], ["N", 0.5, 0.5, 0.0679], ["N", 0.6667, 0.8333, 0.0679], ["N", 0.5, 0.0, 0.0679], ["N", 0.6667, 0.3333, 0.0679], ["N", 0.8333, 0.6667, 0.0679], ["N", 0.8333, 0.1667, 0.0679], ["Ga", 0.0, 0.5, 0.1089], ["Ga", 0.1667, 0.8333, 0.1089], ["Ga", 0.0, 0.0, 0.1089], ["Ga", 0.1667, 0.3333, 0.1089], ["Ga", 0.3333, 0.6667, 0.1089], ["Ga", 0.3333, 0.1667, 0.1089], ["Ga", 0.5, 0.5, 0.1089], ["Ga", 0.6667, 0.8333, 0.1089], ["Ga", 0.5, 0.0, 0.1089], ["Ga", 0.6667, 0.3333, 0.1089], ["Ga", 0.8333, 0.6667, 0.1089], ["Ga", 0.8333, 0.1667, 0.1089], ["N", 0.1667, 0.6667, 0.1223], ["N", 0.3333, 1.0, 0.1223], ["N", 0.1667, 0.1667, 0.1223], ["N", 0.3333, 0.5, 0.1223], ["N", 0.5, 0.8333, 0.1223], ["N", 0.5, 0.3333, 0.1223], ["N", 0.6667, 0.6667, 0.1223], ["N", 0.8333, 1.0, 0.1223], ["N", 0.6667, 0.1667, 0.1223], ["N", 0.8333, 0.5, 0.1223], ["N", 0.0, 0.8333, 0.1223], ["N", 1.0, 0.3333, 0.1223], ["Ga", 0.1667, 0.6667, 0.1633], ["Ga", 0.3333, 1.0, 0.1633], ["Ga", 0.1667, 0.1667, 0.1633], ["Ga", 0.3333, 0.5, 0.1633], ["Ga", 0.5, 0.8333, 0.1633], ["Ga", 0.5, 0.3333, 0.1633], ["Ga", 0.6667, 0.6667, 0.1633], ["Ga", 0.8333, 1.0, 0.1633], ["Ga", 0.6667, 0.1667, 0.1633], ["Ga", 0.8333, 0.5, 0.1633], ["Ga", 0.0, 0.8333, 0.1633], ["Ga", 1.0, 0.3333, 0.1633], ["N", 0.0, 0.5, 0.1767], ["N", 0.1667, 0.8333, 0.1767], ["N", 0.0, 0.0, 0.1767], ["N", 0.1667, 0.3333, 0.1767], ["N", 0.3333, 0.6667, 0.1767], ["N", 0.3333, 0.1667, 0.1767], ["N", 0.5, 0.5, 0.1767], ["N", 0.6667, 0.8333, 0.1767], ["N", 0.5, 0.0, 0.1767], ["N", 0.6667, 0.3333, 0.1767], ["N", 0.8333, 0.6667, 0.1767], ["N", 0.8333, 0.1667, 0.1767], ["Ga", 0.0, 0.5, 0.2177], ["Ga", 0.1667, 0.8333, 0.2177], ["Ga", 0.0, 0.0, 0.2177], ["Ga", 0.1667, 0.3333, 0.2177], ["Ga", 0.3333, 0.6667, 0.2177], ["Ga", 0.3333, 0.1667, 0.2177], ["Ga", 0.5, 0.5, 0.2177], ["Ga", 0.6667, 0.8333, 0.2177], ["Ga", 0.5, 0.0, 0.2177], ["Ga", 0.6667, 0.3333, 0.2177], ["Ga", 0.8333, 0.6667, 0.2177], ["Ga", 0.8333, 0.1667, 0.2177], ["N", 0.1667, 0.6667, 0.2312], ["N", 0.3333, 1.0, 0.2312], ["N", 0.1667, 0.1667, 0.2312], ["N", 0.3333, 0.5, 0.2312], ["N", 0.5, 0.8333, 0.2312], ["N", 0.5, 0.3333, 0.2312], ["N", 0.6667, 0.6667, 0.2312], ["N", 0.8333, 1.0, 0.2312], ["N", 0.6667, 0.1667, 0.2312], ["N", 0.8333, 0.5, 0.2312], ["N", 0.0, 0.8333, 0.2312], ["N", 1.0, 0.3333, 0.2312], ["H", 0.3333, 1.0, 0.2525], ["H", 0.1667, 0.1667, 0.2525], ["H", 0.3333, 0.5, 0.2525], ["H", 0.5, 0.8333, 0.2525], ["H", 0.6667, 0.6667, 0.2525], ["H", 0.6667, 0.1667, 0.2525], ["H", 0.8333, 0.5, 0.2525], ["H", 0.0, 0.8333, 0.2525], ["H", 1.0, 0.3333, 0.2525], ["O", 0.6703, 0.8405, 0.6245], ["Ga", 0.1361, 0.6065, 0.8322], ["O", 0.2887, 0.8938, 0.8158], ["Dy", 0.3574, 0.5, 0.6616], ["N", 0.4564, 0.1727, 0.8506], ["N", 0.857, 0.886, 0.788], ["Ga", 0.0072, 0.5512, 0.7026], ["Dy", 0.7522, 0.3978, 0.9349], ["N", 0.9516, 0.3751, 0.6813], ["Dy", 0.6716, 0.4595, 0.7146], ["Ga", 0.6755, 0.8508, 0.7748], ["N", 0.5213, 0.6709, 0.9702], ["Dy", 0.7006, 0.8945, 0.8746], ["Dy", 0.0075, 0.1155, 0.7661], ["N", 0.3147, 0.1952, 0.9071], ["Ga", 0.3073, 0.2121, 0.7139], ["O", 0.9795, 0.5115, 0.9598], ["Dy", 0.9108, 0.3082, 0.8772], ["Ga", 0.5683, 0.5841, 0.8231], ["Dy", 0.5064, 0.117, 0.732], ["N", 0.5067, 0.985, 0.6308], ["O", 0.7285, 0.287, 0.7309], ["O", 0.5793, 0.9856, 0.8509], ["Dy", 0.4785, 0.3555, 0.8757], ["O", 0.2877, 0.3538, 0.8596], ["Dy", 0.1864, 0.6578, 0.76], ["O", 0.4476, 0.5725, 0.9109], ["N", 0.3477, 0.0776, 0.6986], ["O", 0.3853, 0.7137, 0.6656], ["Ga", 0.602, 0.157, 0.8667], ["O", 0.6474, 0.2948, 0.6246], ["Dy", 0.2638, 0.522, 0.884], ["O", 0.1712, 0.8696, 0.9604], ["Dy", 0.1382, 0.9043, 0.7199], ["O", 0.877, 0.1004, 0.8588], ["O", 0.1747, 0.7247, 0.7057], ["O", 0.1518, 0.1022, 0.7362], ["O", 0.3674, 0.886, 0.7462], ["O", 0.3167, 0.5878, 0.7319], ["O", 0.6293, 0.0793, 0.6906], ["O", 0.2401, 0.6072, 0.801], ["O", 0.6191, 0.3516, 0.6773], ["O", 0.4648, 0.3332, 0.7343], ["O", 0.2137, 0.597, 0.9257], ["O", 0.617, 0.9608, 0.7932], ["Ga", 0.8543, 0.3647, 0.7636], ["Dy", 0.7812, 0.119, 0.8187], ["Dy", 0.4491, 0.7997, 0.8209], ["N", 0.1025, 0.8261, 0.7688], ["Ga", 0.6702, 0.0738, 0.9349], ["N", 0.216, 0.331, 0.9636], ["Dy", 0.2106, 0.3611, 0.8144], ["O", 0.6103, 0.8318, 0.7365], ["Dy", 0.0186, 0.8045, 0.6515], ["O", 0.8884, 0.8366, 0.7268], ["N", 0.1735, 0.3504, 0.6324], ["O", 0.6216, 0.4658, 0.9134], ["O", 0.9821, 0.6294, 0.8309], ["O", 0.0119, 0.9756, 0.627], ["O", 0.2773, 0.7151, 0.8574], ["O", 0.1922, 0.3466, 0.7645], ["Dy", 0.435, 0.4975, 0.7601], ["Dy", 0.4321, 0.7544, 0.9368], ["O", 0.5501, 0.7094, 0.8476], ["O", 0.6619, 0.6115, 0.744], ["Dy", 0.8794, 0.6696, 0.8705], ["O", 0.8597, 0.175, 0.6284], ["N", 0.4311, 0.417, 0.8044], ["O", 0.4284, 0.1253, 0.7744], ["O", 0.2513, 0.3154, 0.6904], ["Dy", 0.1316, 0.1649, 0.8817], ["Ga", 0.0083, 0.3461, 0.6443], ["Dy", 0.8067, 0.4537, 0.6498], ["O", 0.7555, 0.8753, 0.6823], ["Dy", 0.6741, 0.6765, 0.9288], ["N", 0.6894, 0.5295, 0.8421], ["N", 0.4981, 0.9688, 0.9567], ["O", 0.8041, 0.7852, 0.8926], ["Ga", 0.688, 0.7461, 0.7155], ["N", 0.7619, 0.4438, 0.7836], ["O", 0.6401, 0.8907, 0.9174], ["Dy", 0.4869, 0.1568, 0.6566], ["N", 0.8248, 0.2069, 0.9556], ["O", 0.0856, 0.4304, 0.8454], ["Ga", 0.8112, 0.2154, 0.7049], ["O", 0.2769, 0.8723, 0.9071], ["N", 0.5018, 0.2599, 0.9647], ["Dy", 0.0872, 0.6922, 0.9304], ["N", 0.6905, 0.2017, 0.9025], ["Dy", 0.4155, 0.7841, 0.7109], ["Dy", 0.3931, 0.3672, 0.9384], ["Ga", 0.805, 0.4748, 0.8217], ["O", 0.0544, 0.9761, 0.6828], ["O", 0.1099, 0.1353, 0.8088], ["O", 0.8861, 0.6109, 0.6886], ["Ga", 0.2956, 0.9434, 0.7788], ["O", 0.3333, 0.1694, 0.6289], ["O", 0.9187, 0.5383, 0.9002], ["Dy", 0.0562, 0.9239, 0.8136], ["N", 0.9236, 0.1461, 0.7206], ["O", 0.8043, 0.6372, 0.9583], ["Ga", 0.9216, 0.9933, 0.7039], ["O", 0.8971, 0.2369, 0.7817], ["N", 0.8319, 0.6483, 0.6291], ["N", 0.1835, 0.7995, 0.6287], ["Dy", 0.8619, 0.707, 0.7665], ["O", 0.4946, 0.5251, 0.6281], ["O", 0.762, 0.2912, 0.8384], ["N", 0.084, 0.3167, 0.9006], ["O", 0.5707, 0.5956, 0.6906], ["O", 0.9868, 0.4786, 0.625], ["N", 0.007, 0.484, 0.7398], ["Dy", 0.6976, 0.0049, 0.6522], ["Dy", 0.0605, 0.3657, 0.9437], ["Dy", 0.1238, 0.3678, 0.7227], ["O", 0.5398, 0.6844, 0.7909], ["Dy", 0.3525, 0.0422, 0.9376], ["O", 0.0757, 0.9029, 0.8585], ["Dy", 0.2912, 0.9359, 0.8633], ["Dy", 0.6801, 0.6891, 0.6495], ["Ga", 0.3471, 0.8214, 0.6411], ["Dy", 0.5217, 0.2797, 0.807], ["Dy", 0.1605, 0.1523, 0.6513]]}, "definitions": "The barrier for holes is the channel's valence edge less the insulator's, and that for electrons is the insulator's conduction edge less the channel's. By our own rule, the glass's valence edge passes over one filled level for every 20 anions, which in oxides usually puts it 0.2 to 0.7 eV under the highest, and with nitrogen can put it further. Its conduction edge passes over up to as many empty levels that are spread over fewer than ten atoms.", "run_times": ["r²SCAN and HSE06 on the channel's crystal in our DFT code (4 atoms): 11 s on 16 vCPUs (Intel Xeon).", "melt, quench and vibrations of the glass with PET-MAD, 6 runs (106 atoms): 939 to 1,050 s each on 4 vCPUs (Intel Xeon).", "r²SCAN relaxation of the glass in our DFT code, 6 runs (106 atoms): 121 to 593 s each on 16 vCPUs (AMD EPYC, Intel Xeon).", "levels of the glass in our DFT code, once with HSE06 and twice with dielectric-dependent PBE0, 6 runs (106 atoms): 275 to 539 s each on 16 vCPUs (AMD EPYC).", "melt and quench of the insulator on the channel with PET-MAD, 10 runs (291 atoms): 633 to 2,112 s each on 16 vCPUs (AMD EPYC, Intel Xeon).", "r²SCAN relaxation of the stack in our DFT code, 10 runs (381 atoms): 438 to 1,362 s each on 16 vCPUs (AMD EPYC, Intel Xeon)."]}